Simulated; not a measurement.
{"material": "amorphous Ba₂Ta₂O₇ on Si", "family": "amorphous insulators on silicon, germanium and other cubic channels", "design": {"channel": "Si", "host": "Ta", "guest": "Ba", "share": 0.5, "nitrogen": 0}, "what": "one periodic stack of amorphous Ba₂Ta₂O₇ and Si(001), with two interfaces", "formula": "Ba18Ta18O79Si88", "method": "A stack is periodic, with two abrupt interfaces on Si(001), and has no native oxide, interlayer, hydrogen or fixed charge. The insulator has just enough extra anions to take the electrons of the faces' cut bonds. The insulator was melted and quenched between the faces by the learned potential PET-MAD, with every mass set to 25 u, under restraints that keep the channel whole, its back bonds free of anions, the anions apart and the film unpolarised. Then r²SCAN relaxed it for up to about eight steps at one k-point, with the channel's inner planes held, and lined up the two sides by the potentials at their atoms. The insulator's edges are medians over 6 cells of the glass alone, which PET-MAD quenched and r²SCAN relaxed. They are from PBE0 with 1/ε∞ of exact exchange, in one snapshot of PET-MAD's zero-point and 300 K vibrations. The channel's edges are HSE06's at r²SCAN's lattice, with the valence edge raised as spin–orbit coupling raises r²SCAN's. The code is our DFT code, but for the channel's lattice and spin–orbit shift and the glass's ε∞, which are VASP's.", "check_against_measurements": {"summary": "This method failed its check, against internal photoemission from one group on 12 channels and photoemission from seven groups on silicon. Between channels, a change in the insulator's conduction edge over the channel's valence edge was 0.68 eV off (root mean square), where 0.5 was allowed and predicting no change gives 0.70. A change of insulator was 0.69 eV off for electrons, against 0.64, and 0.87 for holes, against 0.92. Without silica, both were about twice as far off as predicting no change. Against internal photoemission, the conduction edges of insulators other than silica lay 0.5 eV too low on silicon, on average, and 0.5 eV too high on germanium. Barriers for holes were 0.7 eV too high on average, and Al₂O₃'s and HfO₂'s on silicon 0.9 to 2.3 eV too high. Nine of the alloy channels weren't compared, SiGe among them. The channel's gap, which the barrier for electrons subtracts, is unchecked, as are the density, the permittivity and the bonds.", "properties": {}}, "caveats": ["The potential feels no long-range field, and it sets where the ions near the interface end up, and so the interface's dipole. Melting eight pairs again in r²SCAN moved their mean barriers by up to 0.7 eV, and the standard errors leave that out.", "A stack has a gap if r²SCAN gives it over 0.3 eV at its one k-point. The others are averaged in, and the mean is unsound if they are the majority.", "By our own rule, a cell is partly crystallised if its cations' strongest Bragg peak is over half a perfect crystal's. Glassy ones have 0.15 to 0.4 of it, and some lie between.", "The hybrid's gaps of these glasses can miss those of real films by about 2 eV either way. Silica's is 9.9 eV against a measured 8.9 (Afanas'ev and Stesmans, 2000)."], "against_photoemission": "This very pair wasn't compared. In the check's Ta₂O₅ on Si, the barrier for holes is 0.53 eV above one group's measured value. This design may miss by another amount.", "this_stack": {"electron_barrier_ev": 1.487, "hole_barrier_ev": 3.613, "r2scan_gap_at_one_k_point_ev": 1.142}, "mean_of_all_stacks": {"electron_barrier_ev": 1.312, "hole_barrier_ev": 3.787, "percent_with_a_gap": 100.0}, "partly_crystallised": false, "strongest_bragg_peak_of_the_cations": 0.205, "mean_atom_of_the_channel_faces": {"bonds_to_insulator_anions": 2.0, "bonds_to_insulator_cations": 0.0, "bonds_along_the_face": 0.0, "share_with_under_four_bonds": 0.0}, "largest_force_left_ev_angstrom": 0.833, "quench_ps": 13.8, "structure_from_learned_potential": {"lattice_angstrom": [[10.88, 0.0, 0.0], [0.0, 10.88, 0.0], [0.0, 0.0, 34.304]], "sites_fractional": [["Si", 0.0272, 0.01, 0.4006], ["Si", 0.2172, 0.2355, 0.3938], ["Si", 0.0216, 0.5291, 0.3963], ["Si", 0.2376, 0.7359, 0.4005], ["Si", 0.5199, 0.0164, 0.3975], ["Si", 0.7402, 0.2223, 0.4014], ["Si", 0.5245, 0.5191, 0.3926], ["Si", 0.7211, 0.7383, 0.3976], ["Si", 0.1171, 0.3805, 0.3556], ["Si", 0.3747, 0.1282, 0.3591], ["Si", 0.133, 0.8757, 0.3581], ["Si", 0.373, 0.626, 0.3575], ["Si", 0.6376, 0.3701, 0.3591], ["Si", 0.8797, 0.1173, 0.3602], ["Si", 0.6212, 0.8771, 0.3558], ["Si", 0.8741, 0.6343, 0.3585], ["Si", 0.9949, 0.2477, 0.3178], ["Si", 0.2535, 0.0017, 0.3178], ["Si", 0.0016, 0.7551, 0.318], ["Si", 0.2509, 0.4998, 0.3171], ["Si", 0.502, 0.253, 0.3188], ["Si", 0.7528, 0.9999, 0.3178], ["Si", 0.497, 0.7504, 0.3171], ["Si", 0.7544, 0.5016, 0.3184], ["Si", 0.125, 0.125, 0.2775], ["Si", 0.375, 0.375, 0.2775], ["Si", 0.125, 0.625, 0.2775], ["Si", 0.375, 0.875, 0.2775], ["Si", 0.625, 0.125, 0.2775], ["Si", 0.875, 0.375, 0.2775], ["Si", 0.625, 0.625, 0.2775], ["Si", 0.875, 0.875, 0.2775], ["Si", 0.0, 0.0, 0.2379], ["Si", 0.25, 0.25, 0.2379], ["Si", 0.0, 0.5, 0.2379], ["Si", 0.25, 0.75, 0.2379], ["Si", 0.5, 0.0, 0.2379], ["Si", 0.75, 0.25, 0.2379], ["Si", 0.5, 0.5, 0.2379], ["Si", 0.75, 0.75, 0.2379], ["Si", 0.125, 0.375, 0.1982], ["Si", 0.375, 0.125, 0.1982], ["Si", 0.125, 0.875, 0.1982], ["Si", 0.375, 0.625, 0.1982], ["Si", 0.625, 0.375, 0.1982], ["Si", 0.875, 0.125, 0.1982], ["Si", 0.625, 0.875, 0.1982], ["Si", 0.875, 0.625, 0.1982], ["Si", 0.0, 0.25, 0.1586], ["Si", 0.25, 0.0, 0.1586], ["Si", 0.0, 0.75, 0.1586], ["Si", 0.25, 0.5, 0.1586], ["Si", 0.5, 0.25, 0.1586], ["Si", 0.75, 0.0, 0.1586], ["Si", 0.5, 0.75, 0.1586], ["Si", 0.75, 0.5, 0.1586], ["Si", 0.125, 0.125, 0.1189], ["Si", 0.375, 0.375, 0.1189], ["Si", 0.125, 0.625, 0.1189], ["Si", 0.375, 0.875, 0.1189], ["Si", 0.625, 0.125, 0.1189], ["Si", 0.875, 0.375, 0.1189], ["Si", 0.625, 0.625, 0.1189], ["Si", 0.875, 0.875, 0.1189], ["Si", 0.003, 0.9996, 0.0765], ["Si", 0.248, 0.2504, 0.0825], ["Si", 0.0009, 0.4986, 0.0783], ["Si", 0.2502, 0.7498, 0.076], ["Si", 0.5041, 0.9949, 0.0796], ["Si", 0.756, 0.2455, 0.0779], ["Si", 0.4925, 0.5071, 0.0805], ["Si", 0.7507, 0.7483, 0.0795], ["Si", 0.1257, 0.3649, 0.041], ["Si", 0.3759, 0.1285, 0.0459], ["Si", 0.1373, 0.8824, 0.0339], ["Si", 0.3694, 0.6183, 0.0349], ["Si", 0.6262, 0.384, 0.0458], ["Si", 0.8737, 0.1175, 0.0339], ["Si", 0.6212, 0.8643, 0.0389], ["Si", 0.8781, 0.6268, 0.039], ["Si", 0.0344, 0.2204, 0.9985], ["Si", 0.263, 0.0353, 0.9965], ["Si", 0.9807, 0.7743, 0.9998], ["Si", 0.266, 0.4569, 0.998], ["Si", 0.485, 0.2727, 0.0107], ["Si", 0.7568, 0.9666, 0.9963], ["Si", 0.5183, 0.721, 0.9962], ["Si", 0.7274, 0.5163, 0.0034], ["O", 0.7714, 0.2861, 0.7354], ["O", 0.1073, 0.1232, 0.6249], ["Ba", 0.2683, 0.0209, 0.4747], ["O", 0.6261, 0.1218, 0.4071], ["O", 0.7746, 0.5663, 0.7182], ["Ba", 0.2188, 0.5388, 0.7356], ["O", 0.3836, 0.3648, 0.9902], ["Ba", 0.8325, 0.0078, 0.8898], ["O", 0.7193, 0.8184, 0.6364], ["O", 0.5701, 0.3388, 0.6472], ["O", 0.2668, 0.727, 0.7819], ["O", 0.5532, 0.1941, 0.5624], ["O", 0.7, 0.7747, 0.534], ["O", 0.9684, 0.4907, 0.4375], ["Ba", 0.9515, 0.7258, 0.4697], ["O", 0.8726, 0.9667, 0.5682], ["O", 0.7866, 0.2445, 0.4451], ["O", 0.4706, 0.4727, 0.4353], ["O", 0.4746, 0.7702, 0.9555], ["O", 0.5617, 0.1915, 0.98], ["Ta", 0.1374, 0.2207, 0.5734], ["O", 0.8119, 0.0414, 0.75], ["Ta", 0.0752, 0.3956, 0.9186], ["O", 0.6749, 0.2134, 0.8079], ["O", 0.1902, 0.4618, 0.9566], ["O", 0.0461, 0.9103, 0.9076], ["Ba", 0.6194, 0.7245, 0.8997], ["O", 0.9849, 0.7321, 0.7967], ["Ba", 0.5174, 0.7285, 0.4777], ["Ba", 0.5718, 0.6248, 0.6817], ["O", 0.1456, 0.1253, 0.9839], ["Ta", 0.533, 0.9689, 0.8328], ["O", 0.9063, 0.3449, 0.8908], ["O", 0.6696, 0.4532, 0.8871], ["O", 0.9363, 0.3712, 0.6747], ["Ba", 0.8783, 0.5322, 0.8329], ["O", 0.9851, 0.4519, 0.7591], ["Ta", 0.7441, 0.5825, 0.5471], ["O", 0.535, 0.975, 0.892], ["O", 0.2855, 0.7844, 0.4417], ["O", 0.2489, 0.3023, 0.4362], ["Ta", 0.7687, 0.8456, 0.58], ["Ta", 0.8661, 0.4246, 0.7216], ["O", 0.8677, 0.7391, 0.8879], ["O", 0.6167, 0.6297, 0.4072], ["O", 0.6994, 0.9112, 0.839], ["Ta", 0.7566, 0.3493, 0.9172], ["O", 0.6034, 0.6219, 0.8283], ["Ba", 0.9969, 0.4987, 0.609], ["Ba", 0.9721, 0.324, 0.4865], ["O", 0.5771, 0.9977, 0.7774], ["O", 0.337, 0.7285, 0.6953], ["Ba", 0.3731, 0.9223, 0.7404], ["Ta", 0.5197, 0.0917, 0.9346], ["Ba", 0.9591, 0.1174, 0.6925], ["Ta", 0.3794, 0.3643, 0.4677], ["O", 0.2073, 0.3669, 0.586], ["Ta", 0.4661, 0.2901, 0.6858], ["O", 0.689, 0.9931, 0.9551], ["Ta", 0.2789, 0.7194, 0.6454], ["Ta", 0.4605, 0.6581, 0.8015], ["Ba", 0.235, 0.0645, 0.8813], ["O", 0.3821, 0.5073, 0.7998], ["Ta", 0.6784, 0.144, 0.7597], ["O", 0.7359, 0.4664, 0.5864], ["O", 0.4563, 0.0212, 0.6367], ["O", 0.0337, 0.7074, 0.9607], ["O", 0.1249, 0.6357, 0.4082], ["O", 0.1664, 0.302, 0.8874], ["O", 0.8542, 0.6912, 0.5831], ["O", 0.0025, 0.9482, 0.442], ["O", 0.4344, 0.2034, 0.9075], ["O", 0.6836, 0.1964, 0.9117], ["Ba", 0.4473, 0.434, 0.5761], ["O", 0.524, 0.7017, 0.7545], ["O", 0.5901, 0.5548, 0.5247], ["O", 0.993, 0.2908, 0.9585], ["O", 0.1541, 0.732, 0.8649], ["O", 0.2494, 0.8834, 0.6265], ["O", 0.5775, 0.8856, 0.6986], ["O", 0.749, 0.7905, 0.4404], ["O", 0.7703, 0.4328, 0.9658], ["O", 0.5378, 0.1851, 0.7242], ["O", 0.1444, 0.62, 0.6518], ["O", 0.4612, 0.2281, 0.483], ["O", 0.3269, 0.451, 0.5085], ["O", 0.4846, 0.9658, 0.44], ["Ba", 0.7516, 0.8157, 0.7676], ["Ta", 0.1375, 0.7878, 0.8133], ["O", 0.1559, 0.186, 0.5206], ["O", 0.0354, 0.5477, 0.8956], ["O", 0.3042, 0.1119, 0.585], ["O", 0.1989, 0.0214, 0.6932], ["O", 0.4211, 0.0993, 0.832], ["Ta", 0.2567, 0.0551, 0.6441], ["Ba", 0.4896, 0.3307, 0.8427], ["Ba", 0.7584, 0.2348, 0.603], ["O", 0.736, 0.0777, 0.6621], ["O", 0.8715, 0.8702, 0.9856], ["O", 0.3626, 0.0267, 0.9599], ["O", 0.9749, 0.2779, 0.5713], ["O", 0.8697, 0.5334, 0.5151], ["O", 0.6232, 0.9654, 0.5898], ["Ba", 0.6453, 0.0784, 0.4854], ["O", 0.1493, 0.9536, 0.8146], ["O", 0.3287, 0.2141, 0.6634], ["O", 0.4498, 0.9708, 0.5285], ["O", 0.6325, 0.6205, 0.9859], ["Ta", 0.4695, 0.0544, 0.5746], ["Ta", 0.0266, 0.7417, 0.9056], ["Ta", 0.6227, 0.9565, 0.6527], ["O", 0.4152, 0.4345, 0.7075], ["O", 0.4401, 0.8236, 0.8293], ["O", 0.4038, 0.6369, 0.6203], ["O", 0.1259, 0.1258, 0.4104]]}, "structure_after_r2scan": {"lattice_angstrom": [[10.88, 0.0, 0.0], [0.0, 10.88, 0.0], [0.0, 0.0, 34.304]], "sites_fractional": [["Si", 0.0269, 0.0081, 0.3992], ["Si", 0.2204, 0.2328, 0.3934], ["Si", 0.0213, 0.5274, 0.3957], ["Si", 0.2357, 0.7354, 0.3988], ["Si", 0.5183, 0.0159, 0.3972], ["Si", 0.7371, 0.2214, 0.4004], ["Si", 0.5227, 0.5206, 0.391], ["Si", 0.7233, 0.7366, 0.3974], ["Si", 0.119, 0.3789, 0.356], ["Si", 0.3744, 0.1261, 0.3585], ["Si", 0.1324, 0.8755, 0.357], ["Si", 0.3723, 0.6264, 0.3564], ["Si", 0.6358, 0.37, 0.359], ["Si", 0.8778, 0.1168, 0.3602], ["Si", 0.6221, 0.8765, 0.3564], ["Si", 0.8742, 0.6319, 0.3582], ["Si", 0.9953, 0.2471, 0.318], ["Si", 0.2529, 0.0011, 0.3171], ["Si", 0.0009, 0.7536, 0.3176], ["Si", 0.2501, 0.4991, 0.3168], ["Si", 0.5017, 0.2521, 0.3185], ["Si", 0.7518, 0.9995, 0.3176], ["Si", 0.498, 0.751, 0.3168], ["Si", 0.7533, 0.5009, 0.318], ["Si", 0.125, 0.125, 0.2775], ["Si", 0.375, 0.375, 0.2775], ["Si", 0.125, 0.625, 0.2775], ["Si", 0.375, 0.875, 0.2775], ["Si", 0.625, 0.125, 0.2775], ["Si", 0.875, 0.375, 0.2775], ["Si", 0.625, 0.625, 0.2775], ["Si", 0.875, 0.875, 0.2775], ["Si", 0.0, 0.0, 0.2379], ["Si", 0.25, 0.25, 0.2379], ["Si", 0.0, 0.5, 0.2379], ["Si", 0.25, 0.75, 0.2379], ["Si", 0.5, 0.0, 0.2379], ["Si", 0.75, 0.25, 0.2379], ["Si", 0.5, 0.5, 0.2379], ["Si", 0.75, 0.75, 0.2379], ["Si", 0.125, 0.375, 0.1982], ["Si", 0.375, 0.125, 0.1982], ["Si", 0.125, 0.875, 0.1982], ["Si", 0.375, 0.625, 0.1982], ["Si", 0.625, 0.375, 0.1982], ["Si", 0.875, 0.125, 0.1982], ["Si", 0.625, 0.875, 0.1982], ["Si", 0.875, 0.625, 0.1982], ["Si", 0.0, 0.25, 0.1586], ["Si", 0.25, 0.0, 0.1586], ["Si", 0.0, 0.75, 0.1586], ["Si", 0.25, 0.5, 0.1586], ["Si", 0.5, 0.25, 0.1586], ["Si", 0.75, 0.0, 0.1586], ["Si", 0.5, 0.75, 0.1586], ["Si", 0.75, 0.5, 0.1586], ["Si", 0.125, 0.125, 0.1189], ["Si", 0.375, 0.375, 0.1189], ["Si", 0.125, 0.625, 0.1189], ["Si", 0.375, 0.875, 0.1189], ["Si", 0.625, 0.125, 0.1189], ["Si", 0.875, 0.375, 0.1189], ["Si", 0.625, 0.625, 0.1189], ["Si", 0.875, 0.875, 0.1189], ["Si", 0.9997, 0.0039, 0.0767], ["Si", 0.2458, 0.2524, 0.0822], ["Si", 0.0004, 0.5001, 0.0781], ["Si", 0.2506, 0.7497, 0.076], ["Si", 0.5014, 0.9979, 0.0799], ["Si", 0.7538, 0.2489, 0.0774], ["Si", 0.4937, 0.5061, 0.0791], ["Si", 0.7514, 0.7493, 0.0802], ["Si", 0.1278, 0.3711, 0.0399], ["Si", 0.3711, 0.1287, 0.0454], ["Si", 0.1311, 0.8835, 0.036], ["Si", 0.3741, 0.6249, 0.0332], ["Si", 0.6239, 0.3815, 0.0424], ["Si", 0.875, 0.1266, 0.0328], ["Si", 0.6267, 0.8721, 0.0406], ["Si", 0.8765, 0.6292, 0.0389], ["Si", 0.0332, 0.2331, 0.9964], ["Si", 0.2456, 0.0347, 0.9991], ["Si", 0.9795, 0.7777, 0.0003], ["Si", 0.2746, 0.4593, 0.9982], ["Si", 0.4824, 0.265, 0.008], ["Si", 0.7614, 0.972, 0.9974], ["Si", 0.5261, 0.7391, 0.9967], ["Si", 0.724, 0.5257, 0.0032], ["O", 0.7733, 0.2691, 0.7371], ["O", 0.1048, 0.1025, 0.6235], ["Ba", 0.2588, 0.0154, 0.4716], ["O", 0.6217, 0.1234, 0.4071], ["O", 0.7705, 0.5485, 0.7164], ["Ba", 0.2323, 0.519, 0.7414], ["O", 0.386, 0.3619, 0.9871], ["Ba", 0.8231, 0.0157, 0.89], ["O", 0.75, 0.8335, 0.6324], ["O", 0.5494, 0.3286, 0.6465], ["O", 0.2871, 0.7049, 0.7853], ["O", 0.5655, 0.1599, 0.5644], ["O", 0.6498, 0.7403, 0.5371], ["O", 0.9707, 0.4901, 0.4378], ["Ba", 0.9544, 0.721, 0.4689], ["O", 0.816, 0.9633, 0.5534], ["O", 0.784, 0.2431, 0.4443], ["O", 0.4633, 0.4798, 0.4335], ["O", 0.4986, 0.8111, 0.9567], ["O", 0.5462, 0.1686, 0.9778], ["Ta", 0.1249, 0.2093, 0.5742], ["O", 0.8102, 0.0207, 0.7469], ["Ta", 0.0959, 0.4088, 0.9159], ["O", 0.6771, 0.1768, 0.8095], ["O", 0.2011, 0.4738, 0.9566], ["O", 0.0405, 0.9243, 0.9062], ["Ba", 0.6349, 0.7172, 0.9011], ["O", 0.0096, 0.7195, 0.7966], ["Ba", 0.5022, 0.7287, 0.4733], ["Ba", 0.5609, 0.5921, 0.6795], ["O", 0.139, 0.131, 0.9826], ["Ta", 0.547, 0.9547, 0.8328], ["O", 0.9345, 0.3653, 0.8861], ["O", 0.6989, 0.4702, 0.8869], ["O", 0.905, 0.3533, 0.6669], ["Ba", 0.883, 0.5448, 0.8344], ["O", 0.0007, 0.4317, 0.7461], ["Ta", 0.7155, 0.5659, 0.5412], ["O", 0.5608, 0.961, 0.8915], ["O", 0.2825, 0.7833, 0.4406], ["O", 0.2617, 0.2899, 0.4366], ["Ta", 0.7493, 0.8295, 0.5753], ["Ta", 0.8614, 0.4059, 0.7168], ["O", 0.8782, 0.7373, 0.8876], ["O", 0.616, 0.63, 0.4058], ["O", 0.7151, 0.9072, 0.8346], ["Ta", 0.7903, 0.3665, 0.9171], ["O", 0.6474, 0.6293, 0.8206], ["Ba", 0.9844, 0.5011, 0.5999], ["Ba", 0.9677, 0.3164, 0.4843], ["O", 0.5755, 0.9745, 0.7747], ["O", 0.3214, 0.7, 0.6912], ["Ba", 0.3766, 0.8942, 0.7374], ["Ta", 0.5038, 0.0414, 0.9407], ["Ba", 0.9556, 0.0938, 0.691], ["Ta", 0.3803, 0.3722, 0.4685], ["O", 0.1921, 0.3591, 0.5846], ["Ta", 0.4576, 0.2662, 0.6864], ["O", 0.6917, 0.9975, 0.9559], ["Ta", 0.2822, 0.712, 0.6389], ["Ta", 0.4866, 0.6434, 0.8024], ["Ba", 0.2323, 0.0648, 0.8776], ["O", 0.4179, 0.4909, 0.8095], ["Ta", 0.6786, 0.1222, 0.7594], ["O", 0.7025, 0.4795, 0.5875], ["O", 0.4609, 0.0381, 0.6422], ["O", 0.0395, 0.719, 0.9603], ["O", 0.1234, 0.6357, 0.4072], ["O", 0.1929, 0.3128, 0.8869], ["O", 0.8547, 0.6935, 0.5702], ["O", 0.0087, 0.9429, 0.4407], ["O", 0.4367, 0.1556, 0.9098], ["O", 0.7119, 0.223, 0.9087], ["Ba", 0.4301, 0.4071, 0.5723], ["O", 0.5212, 0.6787, 0.7516], ["O", 0.5769, 0.5116, 0.515], ["O", 0.9974, 0.305, 0.9551], ["O", 0.1735, 0.764, 0.8673], ["O", 0.2856, 0.881, 0.6204], ["O", 0.5805, 0.8549, 0.6933], ["O", 0.7519, 0.7839, 0.4409], ["O", 0.7814, 0.4502, 0.9661], ["O", 0.54, 0.1648, 0.7234], ["O", 0.1338, 0.6383, 0.634], ["O", 0.4653, 0.2477, 0.4905], ["O", 0.3044, 0.4571, 0.5061], ["O", 0.4816, 0.9669, 0.4402], ["Ba", 0.7525, 0.794, 0.7638], ["Ta", 0.1587, 0.783, 0.8129], ["O", 0.145, 0.168, 0.5225], ["O", 0.0662, 0.5646, 0.8933], ["O", 0.307, 0.1178, 0.5867], ["O", 0.1954, 0.9878, 0.6897], ["O", 0.4323, 0.083, 0.833], ["Ta", 0.2597, 0.0462, 0.644], ["Ba", 0.5157, 0.3025, 0.8538], ["Ba", 0.7489, 0.2486, 0.6074], ["O", 0.7297, 0.0733, 0.6612], ["O", 0.8712, 0.8726, 0.9847], ["O", 0.3374, 0.0027, 0.9617], ["O", 0.9624, 0.2651, 0.5719], ["O", 0.8544, 0.5099, 0.5159], ["O", 0.5779, 0.9094, 0.5935], ["Ba", 0.6408, 0.0866, 0.4873], ["O", 0.1741, 0.9456, 0.8034], ["O", 0.305, 0.2054, 0.669], ["O", 0.4335, 0.9656, 0.527], ["O", 0.6292, 0.6291, 0.9838], ["Ta", 0.4594, 0.0352, 0.5748], ["Ta", 0.0359, 0.7542, 0.9057], ["Ta", 0.6225, 0.9466, 0.6508], ["O", 0.4175, 0.4079, 0.7115], ["O", 0.4617, 0.8021, 0.8324], ["O", 0.402, 0.6166, 0.6166], ["O", 0.1237, 0.1263, 0.4094]]}, "definitions": "The barrier for holes is the channel's valence edge less the insulator's, and that for electrons is the insulator's conduction edge less the channel's. By our own rule, the glass's valence edge passes over one filled level for every 20 anions, which in oxides usually puts it 0.2 to 0.7 eV under the highest, and with nitrogen can put it further. Its conduction edge passes over up to as many empty levels that are spread over fewer than ten atoms.", "run_times": ["r²SCAN and HSE06 on the channel's crystal in our DFT code (8 atoms): 26 s on 16 vCPUs (Intel Xeon).", "melt, quench and vibrations of the glass with PET-MAD, 6 runs (99 atoms): 1,516 to 2,154 s each on 4 vCPUs (AMD EPYC).", "r²SCAN relaxation of the glass in our DFT code, 6 runs (99 atoms): 281 to 821 s each on 16 vCPUs (AMD EPYC, Intel Xeon).", "levels of the glass in our DFT code, once with HSE06 and twice with dielectric-dependent PBE0, 6 runs (99 atoms): 267 to 786 s each on 16 vCPUs (AMD EPYC, Intel Xeon).", "melt and quench of the insulator on the channel with PET-MAD, 10 runs (203 atoms): 536 to 1,494 s each on 16 vCPUs (AMD EPYC, Intel Xeon).", "r²SCAN relaxation of the stack in our DFT code, 10 runs (203 atoms): 139 to 433 s each on 16 vCPUs (AMD EPYC, Intel Xeon)."]}